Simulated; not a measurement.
{"formula": "GdAg6O8Cl", "space_group": "Fm-3m", "property": "band gap", "method": {"name": "HSE06, without phonons or spin–orbit coupling", "program": "dft", "known_error": "In our tests HSE06 left no gap in two magnets that are measured to have one of about 1 eV or more."}, "notes": ["The calculation keeps the crystal's symmetry, so it could miss a gap that needs orbitals or charges to order, or atoms to pair.", "The remaining notes are on the crystal's structure and ground state.", "Without a U, r²SCAN can turn an insulating oxide or halide with moments into a metal.", "r²SCAN can choose the wrong magnetic order in a metal."], "caution": "The crystal's structure or ground state is in some doubt; see the notes after the results.", "structure": {"cell": {"a": 9.927}, "sites": [["Ag", "24d", 0, 0.25, 0.25], ["Gd", "4a", 0, 0, 0], ["Cl", "4b", 0.5, 0.5, 0.5], ["O", "32f", 0.1403, 0.1403, 0.1403]], "relaxed_in": "r²SCAN", "starting_structure": "a guess, made by putting other elements into another crystal's structure, and relaxing or resizing it with learned potentials"}, "values": {"band_gap_eV": 0.0}, "ground_state": {"method": "r²SCAN", "program": "dft", "energy_above_hull_meV_per_atom": 0, "band_gap_eV": 0.0, "magnetic_order": "ferromagnetic", "kind_of_order_is_decided_in_this_method": false}, "notes_on_the_results": {"notes": ["It isn't counted as a half-metal in HSE06: the minority spin has a gap of 1.49 eV, but the Fermi level lies at or beyond its upper edge.", "The remaining notes are on the crystal's structure and ground state.", "The magnetic order is undecided, since the lowest states are too close to rank with confidence."]}, "run_times": {"this_property": ["HSE06 single point with band energies, 2 runs (16 atoms, 4×4×4 k-mesh, bands at 2 k-points, spin-polarised): 49 to 62 s each on 16 vCPUs (AMD EPYC).", "PBEsol+U single point, 2 runs (16 atoms, 2×2×2 k-mesh, spin-polarised): 7 to 10 s each on 4 vCPUs.", "PBEsol+U search for the lowest filling of the orbitals (16 atoms, 2×2×2 k-mesh, spin-polarised, light settings): 50 s on 4 vCPUs (Intel Xeon).", "Together these used 34 vCPU-minutes."]}}